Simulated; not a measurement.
{"formula": "ZrCrGe", "space_group": "Pnma", "property": "altermagnetism and spin splitting", "method": {"name": "r²SCAN", "program": "dft", "known_error": "Its classing of a given order agreed with a second analysis for all 137 antiferromagnets in our tests, so it is as sure as the calculated order and structure."}, "notes": ["In the calculated order, spins are opposed in all of the Cr–Cr pairs at 2.75 Å and in none at 3.79 Å. The real crystal's pattern can be another.", "The remaining notes are on the crystal's structure and ground state.", "r²SCAN puts the magnetic metals Cr, Fe and Co too low in energy beside many of their compounds, so one that has been made can seem unstable, most of all where that element is among its competing phases.", "r²SCAN can give a metal moments that are too large, or that the real one lacks, and can choose the wrong order.", "r²SCAN's large moments on Cr made several metals' volumes over 5% too large in our tests."], "values": {"is_altermagnet": false, "largest_spin_moment_within_a_sphere_μB": 2.97, "best_other_order_less_best_altermagnet_meV_per_magnetic_atom": -191}, "structure": {"cell": {"a": 6.789, "b": 3.791, "c": 8.035}, "sites": [["Zr", "4c", 0.0346, 0.25, 0.1706], ["Cr", "4c", 0.1296, 0.25, 0.5575], ["Ge", "4c", 0.2591, 0.25, 0.8627]], "relaxed_in": "r²SCAN", "starting_structure": "a calculated one from the Alexandria database"}, "ground_state": {"method": "r²SCAN", "program": "dft", "energy_above_hull_meV_per_atom": 22, "magnetic_order": "antiferromagnetic"}, "notes_on_the_results": {"notes": ["It isn't an altermagnet, since an inversion takes one spin's atoms to the other's, which makes the two spins' bands the same at every k-point. Of the orders that were searched, the best altermagnet lies 191 meV per Cr higher. That compares the best order of each sort on the structure and k-points of the search's rougher runs, and so leaves out what each gains by relaxing.", "The remaining notes are on the crystal's structure and ground state.", "The crystal lies 22 meV per atom above another structure of this formula, one built by analogy with a form of ZrVGe, in space group I4/mmm."]}}